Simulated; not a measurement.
{"formula": "Hf2Zn2In", "space_group": "Cmmm", "property": "plasma frequency and Fermi velocity", "method": {"name": "r²SCAN", "program": "The DFT code and BoltzTraP2 26.3.1", "known_error": "In our tests on 28 metals, its plasma frequencies missed the measured ones by 13% in the median and were mostly too high, most of all in the magnets Fe and FeSn, at 1.7 and 2.6 times the measured."}, "notes": ["BoltzTraP2 interpolated the bands from 360 irreducible k-points. The sums over the Fermi surface are at 300 K, without spin–orbit coupling. The plasma frequency is Drude's, unscreened. All electrons are taken to have one mean free path λ, which isn't calculated. Correlations that make electrons heavier are left out."], "structure": {"cell": {"a": 4.273, "b": 13.533, "c": 3.17}, "sites": [["Hf", "4i", 0, 0.1228, 0], ["Zn", "4j", 0, 0.2977, 0.5], ["In", "2c", 0.5, 0, 0.5]], "relaxed_in": "r²SCAN", "starting_structure": "a calculated one from the Open Quantum Materials Database"}, "values": {"plasma_frequency_eV": 3.68, "rms_fermi_velocity_1e5_m_per_s": 5.06, "resistivity_times_mean_free_path_1e-16_ohm_m2": 19.0, "lowest_plasma_frequency_eV": 3.39, "highest_plasma_frequency_eV": 4.08, "resistivity_times_mean_free_path_along_best_axis_1e-16_ohm_m2": 15.6, "resistivity_times_mean_free_path_along_worst_axis_1e-16_ohm_m2": 21.7}, "ground_state": {"method": "r²SCAN", "program": "dft", "energy_above_hull_meV_per_atom": 0, "magnetic_order": "none"}, "notes_on_the_results": {"notes": ["The plasma frequency is 4.08 eV along c, 3.52 along a and 3.39 along b, with a root mean square of 3.68. On their own k-mesh, these sums have 0.37 states per eV and atom at the Fermi level.", "The resistivity times λ is 15.6 × 10⁻¹⁶ Ω m² along c, 20.9 along a and 21.7 along b, with a harmonic mean of 19.0."]}, "run_times": {"this_property": ["r²SCAN single point with band energies, 3 runs (5 atoms, 480 k-points): from 18 s (bands at 149 k-points) to 30 s (bands at 320 k-points) on 4 vCPUs (AMD EPYC), summing to 70 s.", "BoltzTraP2, band interpolation and Boltzmann transport, 2 runs (5 atoms, 4 bands): 4 s (149 irreducible k-points) and 4 s (360 irreducible k-points) on 4 vCPUs (AMD EPYC).", "Together these used 5.2 vCPU-minutes."]}}